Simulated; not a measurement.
{"material": "amorphous B₀.₆Ti₀.₄O₁.₄₆N₀.₁₆ on InP", "family": "amorphous insulators on silicon, germanium and other cubic channels", "design": {"channel": "InP", "host": "B", "guest": "Ti", "share": 0.4, "nitrogen": 0.1}, "what": "one periodic stack of amorphous B₀.₆Ti₀.₄O₁.₄₆N₀.₁₆ and InP(001), with two interfaces", "formula": "In48Ti26B39N11O106P40", "method": "A stack is periodic, with two abrupt interfaces on InP(001), and has no native oxide, interlayer, hydrogen or fixed charge. Both of the channel's faces end in In. The insulator has just enough extra anions to take the electrons of the faces' cut bonds. The insulator was melted and quenched between the faces by the learned potential PET-MAD, with every mass set to 25 u, under restraints that keep the channel whole, its back bonds free of anions, the anions apart and the film unpolarised. Then r²SCAN relaxed it for up to about eight steps at one k-point, with the channel's inner planes held, and lined up the two sides by the potentials at their atoms. The insulator's edges are medians over 6 cells of the glass alone, which PET-MAD quenched and r²SCAN relaxed. They are from PBE0 with 1/ε∞ of exact exchange, in one snapshot of PET-MAD's zero-point and 300 K vibrations. The channel's edges are HSE06's at r²SCAN's lattice, with the valence edge raised as spin–orbit coupling raises r²SCAN's. The code is our DFT code, but for the channel's lattice and spin–orbit shift and the glass's ε∞, which are VASP's.", "check_against_measurements": {"summary": "This method failed its check, against internal photoemission from one group on 12 channels and photoemission from seven groups on silicon. Between channels, a change in the insulator's conduction edge over the channel's valence edge was 0.68 eV off (root mean square), where 0.5 was allowed and predicting no change gives 0.70. A change of insulator was 0.69 eV off for electrons, against 0.64, and 0.87 for holes, against 0.92. Without silica, both were about twice as far off as predicting no change. Against internal photoemission, the conduction edges of insulators other than silica lay 0.5 eV too low on silicon, on average, and 0.5 eV too high on germanium. Barriers for holes were 0.7 eV too high on average, and Al₂O₃'s and HfO₂'s on silicon 0.9 to 2.3 eV too high. Nine of the alloy channels weren't compared, SiGe among them. The channel's gap, which the barrier for electrons subtracts, is unchecked, as are the density, the permittivity and the bonds.", "properties": {}}, "caveats": ["The potential feels no long-range field, and it sets where the ions near the interface end up, and so the interface's dipole. Melting eight pairs again in r²SCAN moved their mean barriers by up to 0.7 eV, and the standard errors leave that out.", "A stack has a gap if r²SCAN gives it over 0.3 eV at its one k-point. The others are averaged in, and the mean is unsound if they are the majority.", "By our own rule, a cell is partly crystallised if its cations' strongest Bragg peak is over half a perfect crystal's. Glassy ones have 0.15 to 0.4 of it, and some lie between.", "The hybrid's gaps of these glasses can miss those of real films by about 2 eV either way. Silica's is 9.9 eV against a measured 8.9 (Afanas'ev and Stesmans, 2000)."], "this_stack": {"electron_barrier_ev": 1.994, "hole_barrier_ev": 2.175, "r2scan_gap_at_one_k_point_ev": 1.957}, "mean_of_all_stacks": {"electron_barrier_ev": 1.937, "hole_barrier_ev": 2.234, "percent_with_a_gap": 90.0}, "partly_crystallised": false, "strongest_bragg_peak_of_the_cations": 0.173, "mean_atom_of_the_channel_faces": {"bonds_to_insulator_anions": 2.25, "bonds_to_insulator_cations": 0.25, "bonds_along_the_face": 0.0, "share_with_under_four_bonds": 0.0}, "largest_force_left_ev_angstrom": 0.098, "quench_ps": 14.4, "structure_from_learned_potential": {"lattice_angstrom": [[11.81, 0.0, 0.0], [0.0, 11.81, 0.0], [0.0, 0.0, 34.822]], "sites_fractional": [["In", 0.9705, 0.9708, 0.4218], ["In", 0.2405, 0.2322, 0.4198], ["In", 0.0179, 0.5034, 0.4234], ["In", 0.2221, 0.7396, 0.4202], ["In", 0.5199, 0.0154, 0.422], ["In", 0.7708, 0.2624, 0.428], ["In", 0.511, 0.5069, 0.422], ["In", 0.7549, 0.7436, 0.4175], ["P", 0.1336, 0.3744, 0.3795], ["P", 0.3791, 0.1192, 0.379], ["P", 0.1163, 0.8745, 0.3775], ["P", 0.3696, 0.6241, 0.3831], ["P", 0.6298, 0.3707, 0.3844], ["P", 0.8737, 0.1237, 0.3824], ["P", 0.6236, 0.8737, 0.3805], ["P", 0.8777, 0.612, 0.3794], ["In", 0.0006, 0.2478, 0.3398], ["In", 0.2485, 0.9979, 0.3381], ["In", 0.9955, 0.7448, 0.3376], ["In", 0.253, 0.5008, 0.3379], ["In", 0.501, 0.2502, 0.3392], ["In", 0.7499, 0.0019, 0.3389], ["In", 0.4952, 0.7489, 0.3394], ["In", 0.7465, 0.495, 0.3384], ["P", 0.125, 0.125, 0.2967], ["P", 0.375, 0.375, 0.2967], ["P", 0.125, 0.625, 0.2967], ["P", 0.375, 0.875, 0.2967], ["P", 0.625, 0.125, 0.2967], ["P", 0.875, 0.375, 0.2967], ["P", 0.625, 0.625, 0.2967], ["P", 0.875, 0.875, 0.2967], ["In", 0.0, 0.0, 0.2544], ["In", 0.25, 0.25, 0.2544], ["In", 0.0, 0.5, 0.2544], ["In", 0.25, 0.75, 0.2544], ["In", 0.5, 0.0, 0.2544], ["In", 0.75, 0.25, 0.2544], ["In", 0.5, 0.5, 0.2544], ["In", 0.75, 0.75, 0.2544], ["P", 0.125, 0.375, 0.212], ["P", 0.375, 0.125, 0.212], ["P", 0.125, 0.875, 0.212], ["P", 0.375, 0.625, 0.212], ["P", 0.625, 0.375, 0.212], ["P", 0.875, 0.125, 0.212], ["P", 0.625, 0.875, 0.212], ["P", 0.875, 0.625, 0.212], ["In", 0.0, 0.25, 0.1696], ["In", 0.25, 0.0, 0.1696], ["In", 0.0, 0.75, 0.1696], ["In", 0.25, 0.5, 0.1696], ["In", 0.5, 0.25, 0.1696], ["In", 0.75, 0.0, 0.1696], ["In", 0.5, 0.75, 0.1696], ["In", 0.75, 0.5, 0.1696], ["P", 0.125, 0.125, 0.1272], ["P", 0.375, 0.375, 0.1272], ["P", 0.125, 0.625, 0.1272], ["P", 0.375, 0.875, 0.1272], ["P", 0.625, 0.125, 0.1272], ["P", 0.875, 0.375, 0.1272], ["P", 0.625, 0.625, 0.1272], ["P", 0.875, 0.875, 0.1272], ["In", 0.9952, 0.0016, 0.0837], ["In", 0.2529, 0.2487, 0.0843], ["In", 0.9976, 0.5015, 0.0845], ["In", 0.2478, 0.7516, 0.0859], ["In", 0.5007, 0.0008, 0.0846], ["In", 0.7546, 0.248, 0.0834], ["In", 0.5009, 0.498, 0.0859], ["In", 0.7525, 0.7508, 0.0834], ["P", 0.1258, 0.3759, 0.0429], ["P", 0.3792, 0.1259, 0.0401], ["P", 0.1134, 0.867, 0.0421], ["P", 0.3799, 0.6302, 0.0473], ["P", 0.6231, 0.3721, 0.0436], ["P", 0.8758, 0.1225, 0.0375], ["P", 0.6312, 0.8826, 0.0415], ["P", 0.8804, 0.6288, 0.0387], ["In", 0.0185, 0.2375, 0.9986], ["In", 0.2569, 0.9824, 0.0062], ["In", 0.0247, 0.7257, 0.9932], ["In", 0.2431, 0.5166, 0.0044], ["In", 0.5257, 0.2344, 0.9975], ["In", 0.7344, 0.0139, 0.993], ["In", 0.4966, 0.7659, 0.0032], ["In", 0.7435, 0.4999, 0.0025], ["Ti", 0.548, 0.2686, 0.7019], ["O", 0.1412, 0.1068, 0.9758], ["B", 0.3998, 0.1561, 0.7475], ["Ti", 0.3174, 0.709, 0.9452], ["B", 0.5416, 0.899, 0.6459], ["O", 0.2273, 0.077, 0.9146], ["O", 0.8318, 0.8137, 0.5362], ["O", 0.4526, 0.6802, 0.5784], ["B", 0.9888, 0.4949, 0.8012], ["Ti", 0.1211, 0.3417, 0.5308], ["Ti", 0.011, 0.0895, 0.6891], ["N", 0.3474, 0.1388, 0.7094], ["O", 0.2419, 0.5592, 0.8359], ["B", 0.9924, 0.3415, 0.4734], ["O", 0.2222, 0.0449, 0.4965], ["O", 0.45, 0.4674, 0.4749], ["O", 0.6385, 0.7898, 0.4831], ["O", 0.015, 0.31, 0.6282], ["O", 0.897, 0.6137, 0.8698], ["O", 0.8446, 0.191, 0.5778], ["O", 0.3437, 0.8211, 0.6127], ["O", 0.7434, 0.3877, 0.5125], ["O", 0.3799, 0.0935, 0.779], ["O", 0.757, 0.3547, 0.6335], ["O", 0.3316, 0.8348, 0.9824], ["O", 0.4034, 0.1677, 0.524], ["O", 0.8586, 0.3846, 0.9791], ["B", 0.7098, 0.1066, 0.4779], ["B", 0.9074, 0.7468, 0.7318], ["O", 0.4492, 0.0203, 0.4749], ["O", 0.0709, 0.0462, 0.6423], ["O", 0.9457, 0.5365, 0.945], ["O", 0.0979, 0.4955, 0.8939], ["Ti", 0.1352, 0.6843, 0.7557], ["B", 0.8303, 0.5629, 0.7045], ["O", 0.4822, 0.4747, 0.839], ["O", 0.2917, 0.3544, 0.7999], ["B", 0.8299, 0.5637, 0.8421], ["O", 0.7062, 0.5647, 0.5441], ["Ti", 0.4699, 0.4803, 0.6477], ["O", 0.4558, 0.3375, 0.6633], ["B", 0.4242, 0.6488, 0.6922], ["B", 0.5871, 0.6891, 0.4754], ["O", 0.2138, 0.2977, 0.6364], ["O", 0.2663, 0.0707, 0.6527], ["N", 0.9875, 0.2698, 0.5066], ["B", 0.943, 0.4256, 0.9568], ["O", 0.9865, 0.76, 0.9343], ["B", 0.3405, 0.251, 0.5058], ["O", 0.9435, 0.5952, 0.5767], ["N", 0.8135, 0.9316, 0.8767], ["O", 0.224, 0.9259, 0.8576], ["B", 0.7502, 0.3797, 0.7244], ["B", 0.8439, 0.7865, 0.6238], ["O", 0.5295, 0.7263, 0.8609], ["O", 0.3701, 0.5425, 0.6952], ["O", 0.6152, 0.4994, 0.6263], ["O", 0.9882, 0.7722, 0.7585], ["O", 0.0818, 0.9502, 0.7964], ["N", 0.6382, 0.1492, 0.6868], ["O", 0.8791, 0.5207, 0.8097], ["Ti", 0.3947, 0.3375, 0.8409], ["O", 0.257, 0.3876, 0.7131], ["O", 0.9132, 0.3612, 0.4442], ["Ti", 0.9327, 0.9049, 0.9161], ["Ti", 0.1644, 0.3721, 0.9135], ["O", 0.0383, 0.0152, 0.9256], ["N", 0.7675, 0.7157, 0.6061], ["O", 0.6655, 0.3855, 0.5737], ["Ti", 0.6737, 0.6657, 0.6462], ["O", 0.1961, 0.9531, 0.6012], ["O", 0.0886, 0.4073, 0.4708], ["N", 0.8045, 0.9344, 0.9449], ["O", 0.1611, 0.7649, 0.7123], ["O", 0.6365, 0.6104, 0.9732], ["O", 0.8963, 0.6299, 0.5012], ["O", 0.1318, 0.2618, 0.5754], ["O", 0.2808, 0.8157, 0.4681], ["O", 0.9034, 0.4018, 0.5651], ["O", 0.9832, 0.8576, 0.8577], ["B", 0.3172, 0.9151, 0.88], ["Ti", 0.0092, 0.6211, 0.904], ["O", 0.0881, 0.7797, 0.5168], ["N", 0.8665, 0.8437, 0.4537], ["O", 0.1745, 0.6537, 0.9703], ["B", 0.4568, 0.5444, 0.5032], ["O", 0.6259, 0.9165, 0.9069], ["O", 0.3839, 0.743, 0.708], ["O", 0.9213, 0.0675, 0.7366], ["O", 0.0532, 0.4105, 0.8163], ["O", 0.5641, 0.9967, 0.8195], ["N", 0.4969, 0.2284, 0.8362], ["O", 0.8818, 0.156, 0.6675], ["B", 0.3825, 0.8543, 0.6956], ["B", 0.74, 0.9311, 0.9089], ["N", 0.5002, 0.7324, 0.9415], ["O", 0.5024, 0.6515, 0.498], ["O", 0.7892, 0.2796, 0.7369], ["O", 0.611, 0.9884, 0.6398], ["Ti", 0.5688, 0.5752, 0.8615], ["O", 0.3227, 0.3766, 0.8895], ["B", 0.2231, 0.1571, 0.885], ["O", 0.6186, 0.1186, 0.9714], ["O", 0.0862, 0.4784, 0.5512], ["N", 0.2869, 0.925, 0.7021], ["Ti", 0.2051, 0.8813, 0.5057], ["B", 0.8789, 0.9044, 0.8446], ["Ti", 0.8261, 0.6592, 0.552], ["O", 0.5405, 0.8113, 0.619], ["O", 0.6412, 0.3915, 0.711], ["O", 0.4179, 0.5175, 0.5394], ["O", 0.2953, 0.1587, 0.8554], ["O", 0.1194, 0.1234, 0.4408], ["B", 0.1769, 0.0199, 0.632], ["O", 0.6906, 0.7872, 0.6799], ["Ti", 0.9645, 0.9399, 0.7659], ["O", 0.6538, 0.1164, 0.4429], ["O", 0.3559, 0.2134, 0.4665], ["O", 0.3805, 0.5718, 0.9658], ["Ti", 0.7624, 0.8736, 0.496], ["B", 0.174, 0.8813, 0.7102], ["O", 0.2506, 0.5558, 0.7507], ["O", 0.7678, 0.5769, 0.6725], ["Ti", 0.1242, 0.8418, 0.8334], ["B", 0.404, 0.1127, 0.4885], ["B", 0.6565, 0.0418, 0.6714], ["Ti", 0.77, 0.1289, 0.7269], ["B", 0.1204, 0.2897, 0.6131], ["B", 0.4428, 0.7688, 0.6028], ["B", 0.9784, 0.4902, 0.5649], ["O", 0.8636, 0.9213, 0.8063], ["O", 0.9064, 0.6453, 0.715], ["N", 0.6968, 0.0751, 0.7674], ["O", 0.2713, 0.3317, 0.5163], ["B", 0.7583, 0.8645, 0.6966], ["O", 0.8383, 0.8388, 0.7246], ["O", 0.0518, 0.5584, 0.7752], ["B", 0.5648, 0.6264, 0.9436], ["B", 0.2253, 0.6215, 0.8691], ["O", 0.4764, 0.2453, 0.7473], ["B", 0.1385, 0.0492, 0.4701], ["O", 0.0817, 0.9504, 0.7147], ["O", 0.4741, 0.9014, 0.6776], ["O", 0.1402, 0.2384, 0.8892], ["O", 0.705, 0.0146, 0.501], ["O", 0.1089, 0.2009, 0.7008], ["O", 0.4177, 0.966, 0.8717], ["Ti", 0.1932, 0.4666, 0.7989], ["Ti", 0.8735, 0.2514, 0.6245], ["O", 0.1346, 0.6989, 0.8697], ["Ti", 0.85, 0.2799, 0.5334], ["O", 0.3294, 0.8315, 0.9068], ["Ti", 0.2442, 0.2546, 0.6854], ["Ti", 0.9841, 0.7375, 0.4829], ["Ti", 0.3976, 0.4456, 0.9319], ["O", 0.7395, 0.9787, 0.6921], ["Ti", 0.5029, 0.8346, 0.8965], ["B", 0.2764, 0.8814, 0.5872], ["O", 0.3869, 0.5082, 0.606], ["B", 0.4179, 0.5704, 0.5738], ["O", 0.0294, 0.348, 0.9488], ["O", 0.0723, 0.6647, 0.4442], ["O", 0.1937, 0.7563, 0.7941], ["O", 0.2907, 0.8668, 0.5494], ["Ti", 0.429, 0.0955, 0.8306], ["B", 0.1325, 0.0687, 0.9383], ["B", 0.6826, 0.4113, 0.6115], ["O", 0.0694, 0.9539, 0.4712], ["O", 0.5113, 0.6357, 0.6671], ["O", 0.6247, 0.6345, 0.4424], ["O", 0.2997, 0.615, 0.8989], ["O", 0.7823, 0.1934, 0.4853], ["B", 0.2897, 0.4936, 0.7205], ["O", 0.4779, 0.3439, 0.9541], ["O", 0.547, 0.5435, 0.9145], ["B", 0.6324, 0.0355, 0.7949], ["O", 0.2523, 0.4014, 0.9561], ["B", 0.7052, 0.4479, 0.5425], ["B", 0.3037, 0.0434, 0.6896], ["O", 0.7161, 0.5619, 0.8462], ["O", 0.8253, 0.4688, 0.726], ["O", 0.907, 0.849, 0.6423]]}, "structure_after_r2scan": {"lattice_angstrom": [[11.81, 0.0, 0.0], [0.0, 11.81, 0.0], [0.0, 0.0, 34.822]], "sites_fractional": [["In", 0.9669, 0.9737, 0.4253], ["In", 0.2488, 0.2411, 0.4199], ["In", 0.016, 0.5058, 0.422], ["In", 0.2207, 0.7418, 0.4201], ["In", 0.5186, 0.0179, 0.4258], ["In", 0.7626, 0.2657, 0.4281], ["In", 0.5124, 0.5142, 0.4244], ["In", 0.7571, 0.749, 0.4217], ["P", 0.1363, 0.3792, 0.3796], ["P", 0.38, 0.1182, 0.3802], ["P", 0.1114, 0.8785, 0.379], ["P", 0.371, 0.6277, 0.3839], ["P", 0.6249, 0.3751, 0.3848], ["P", 0.8736, 0.1265, 0.384], ["P", 0.6239, 0.8758, 0.3834], ["P", 0.8749, 0.6176, 0.3807], ["In", 0.0022, 0.2483, 0.3408], ["In", 0.2475, 0.9977, 0.3388], ["In", 0.9958, 0.7464, 0.338], ["In", 0.2558, 0.5041, 0.3378], ["In", 0.5007, 0.2503, 0.3395], ["In", 0.7506, 0.003, 0.3402], ["In", 0.4986, 0.7514, 0.3401], ["In", 0.747, 0.4966, 0.3391], ["P", 0.125, 0.125, 0.2967], ["P", 0.375, 0.375, 0.2967], ["P", 0.125, 0.625, 0.2967], ["P", 0.375, 0.875, 0.2967], ["P", 0.625, 0.125, 0.2967], ["P", 0.875, 0.375, 0.2967], ["P", 0.625, 0.625, 0.2967], ["P", 0.875, 0.875, 0.2967], ["In", 0.0, 0.0, 0.2544], ["In", 0.25, 0.25, 0.2544], ["In", 0.0, 0.5, 0.2544], ["In", 0.25, 0.75, 0.2544], ["In", 0.5, 0.0, 0.2544], ["In", 0.75, 0.25, 0.2544], ["In", 0.5, 0.5, 0.2544], ["In", 0.75, 0.75, 0.2544], ["P", 0.125, 0.375, 0.212], ["P", 0.375, 0.125, 0.212], ["P", 0.125, 0.875, 0.212], ["P", 0.375, 0.625, 0.212], ["P", 0.625, 0.375, 0.212], ["P", 0.875, 0.125, 0.212], ["P", 0.625, 0.875, 0.212], ["P", 0.875, 0.625, 0.212], ["In", 0.0, 0.25, 0.1696], ["In", 0.25, 0.0, 0.1696], ["In", 0.0, 0.75, 0.1696], ["In", 0.25, 0.5, 0.1696], ["In", 0.5, 0.25, 0.1696], ["In", 0.75, 0.0, 0.1696], ["In", 0.5, 0.75, 0.1696], ["In", 0.75, 0.5, 0.1696], ["P", 0.125, 0.125, 0.1272], ["P", 0.375, 0.375, 0.1272], ["P", 0.125, 0.625, 0.1272], ["P", 0.375, 0.875, 0.1272], ["P", 0.625, 0.125, 0.1272], ["P", 0.875, 0.375, 0.1272], ["P", 0.625, 0.625, 0.1272], ["P", 0.875, 0.875, 0.1272], ["In", 0.9959, 0.001, 0.0835], ["In", 0.2517, 0.2492, 0.0845], ["In", 0.9971, 0.501, 0.0845], ["In", 0.2455, 0.7536, 0.0856], ["In", 0.4998, 0.0014, 0.0845], ["In", 0.7541, 0.2481, 0.0832], ["In", 0.5003, 0.4987, 0.0861], ["In", 0.7508, 0.7519, 0.0839], ["P", 0.1239, 0.3744, 0.0429], ["P", 0.3762, 0.1252, 0.0403], ["P", 0.11, 0.8654, 0.0413], ["P", 0.379, 0.631, 0.0481], ["P", 0.6204, 0.3712, 0.0439], ["P", 0.8762, 0.1229, 0.0377], ["P", 0.63, 0.8823, 0.0418], ["P", 0.8784, 0.6301, 0.0398], ["In", 0.019, 0.2361, 0.9982], ["In", 0.2547, 0.981, 0.0059], ["In", 0.0207, 0.7199, 0.9923], ["In", 0.2428, 0.5165, 0.0053], ["In", 0.5223, 0.2325, 0.998], ["In", 0.7353, 0.0125, 0.9939], ["In", 0.494, 0.7648, 0.0038], ["In", 0.7415, 0.5012, 0.0041], ["Ti", 0.5296, 0.2575, 0.7057], ["O", 0.1418, 0.1066, 0.9752], ["B", 0.3604, 0.1293, 0.7475], ["Ti", 0.315, 0.7066, 0.9456], ["B", 0.5142, 0.867, 0.6576], ["O", 0.228, 0.0646, 0.9145], ["O", 0.8141, 0.8334, 0.548], ["O", 0.4241, 0.6811, 0.58], ["B", 0.9847, 0.4589, 0.8118], ["Ti", 0.1021, 0.3567, 0.5313], ["Ti", 0.964, 0.0334, 0.6792], ["N", 0.2941, 0.1032, 0.7134], ["O", 0.2395, 0.5512, 0.8367], ["B", 0.974, 0.3541, 0.4741], ["O", 0.2275, 0.0656, 0.4948], ["O", 0.4468, 0.4753, 0.4765], ["O", 0.6437, 0.7936, 0.4877], ["O", 0.9909, 0.2863, 0.6285], ["O", 0.89, 0.6117, 0.8713], ["O", 0.8207, 0.2013, 0.576], ["O", 0.3524, 0.8516, 0.6081], ["O", 0.7376, 0.4222, 0.5143], ["O", 0.3596, 0.0706, 0.781], ["O", 0.7352, 0.3478, 0.6365], ["O", 0.3301, 0.8347, 0.9823], ["O", 0.3992, 0.1963, 0.5261], ["O", 0.8585, 0.3899, 0.9806], ["B", 0.7085, 0.1141, 0.4798], ["B", 0.8789, 0.7357, 0.7431], ["O", 0.4621, 0.0479, 0.48], ["O", 0.0477, 0.9982, 0.6361], ["O", 0.9538, 0.5415, 0.9481], ["O", 0.0879, 0.4882, 0.8925], ["Ti", 0.0991, 0.6589, 0.7601], ["B", 0.8083, 0.5537, 0.7139], ["O", 0.4771, 0.4587, 0.8461], ["O", 0.2974, 0.3457, 0.8014], ["B", 0.8268, 0.5364, 0.8497], ["O", 0.7038, 0.5868, 0.5538], ["Ti", 0.4545, 0.4681, 0.6499], ["O", 0.4567, 0.325, 0.6631], ["B", 0.3938, 0.6139, 0.6993], ["B", 0.5912, 0.6929, 0.4799], ["O", 0.1887, 0.2572, 0.6359], ["O", 0.2354, 0.0359, 0.6548], ["N", 0.9669, 0.2843, 0.5074], ["B", 0.9441, 0.4297, 0.9584], ["O", 0.9877, 0.7593, 0.9339], ["B", 0.3324, 0.2723, 0.5059], ["O", 0.9395, 0.6061, 0.5853], ["N", 0.8091, 0.9254, 0.8786], ["O", 0.2249, 0.9147, 0.8543], ["B", 0.7365, 0.3686, 0.7274], ["B", 0.8184, 0.8113, 0.6388], ["O", 0.5308, 0.7158, 0.8627], ["O", 0.3348, 0.5093, 0.6966], ["O", 0.6024, 0.5015, 0.6296], ["O", 0.963, 0.763, 0.7682], ["O", 0.0743, 0.946, 0.7946], ["N", 0.6149, 0.1347, 0.6914], ["O", 0.879, 0.4577, 0.8273], ["Ti", 0.3903, 0.3187, 0.8434], ["O", 0.2141, 0.353, 0.7109], ["O", 0.9011, 0.3688, 0.4431], ["Ti", 0.9318, 0.9021, 0.9165], ["Ti", 0.1596, 0.3687, 0.9138], ["O", 0.0355, 0.014, 0.9263], ["N", 0.7624, 0.7283, 0.62], ["O", 0.6631, 0.3983, 0.5752], ["Ti", 0.6612, 0.6544, 0.6538], ["O", 0.1929, 0.9624, 0.5922], ["O", 0.0665, 0.4253, 0.4738], ["N", 0.8031, 0.9306, 0.9463], ["O", 0.1178, 0.7268, 0.7136], ["O", 0.6286, 0.6105, 0.9764], ["O", 0.8931, 0.6529, 0.5117], ["O", 0.1096, 0.2678, 0.5737], ["O", 0.2808, 0.8405, 0.4632], ["O", 0.8969, 0.4164, 0.5674], ["O", 0.979, 0.8564, 0.8571], ["B", 0.3158, 0.9042, 0.8777], ["Ti", 0.0091, 0.6202, 0.9027], ["O", 0.0923, 0.7997, 0.5142], ["N", 0.8732, 0.8427, 0.4592], ["O", 0.1753, 0.6551, 0.9719], ["B", 0.4576, 0.5474, 0.5061], ["O", 0.6214, 0.9117, 0.9095], ["O", 0.3459, 0.7061, 0.7146], ["O", 0.8933, 0.0446, 0.7328], ["O", 0.0616, 0.373, 0.8156], ["O", 0.5693, 0.9977, 0.8162], ["N", 0.4955, 0.2157, 0.8324], ["O", 0.8455, 0.1179, 0.6597], ["B", 0.3465, 0.8175, 0.7022], ["B", 0.7363, 0.9263, 0.9109], ["N", 0.4953, 0.7291, 0.9426], ["O", 0.5085, 0.6533, 0.5031], ["O", 0.7998, 0.2754, 0.7214], ["O", 0.5798, 0.9595, 0.6518], ["Ti", 0.5658, 0.563, 0.8646], ["O", 0.3142, 0.3699, 0.8913], ["B", 0.2263, 0.1507, 0.8871], ["O", 0.6178, 0.1171, 0.9732], ["O", 0.079, 0.4936, 0.5544], ["N", 0.248, 0.8861, 0.704], ["Ti", 0.2083, 0.9035, 0.5019], ["B", 0.8737, 0.9058, 0.8457], ["Ti", 0.8237, 0.6793, 0.5624], ["O", 0.519, 0.7762, 0.631], ["O", 0.6214, 0.3713, 0.7233], ["O", 0.418, 0.515, 0.5417], ["O", 0.3033, 0.1607, 0.8586], ["O", 0.1168, 0.1534, 0.4429], ["B", 0.1584, 0.9962, 0.6276], ["O", 0.663, 0.7664, 0.6916], ["Ti", 0.9495, 0.9337, 0.766], ["O", 0.664, 0.1088, 0.4429], ["O", 0.3638, 0.2365, 0.4673], ["O", 0.3779, 0.5687, 0.9665], ["Ti", 0.7671, 0.8774, 0.5021], ["B", 0.1349, 0.8419, 0.7105], ["O", 0.206, 0.5197, 0.7496], ["O", 0.7556, 0.5628, 0.6796], ["Ti", 0.1164, 0.8382, 0.8303], ["B", 0.4124, 0.1414, 0.491], ["B", 0.6204, 0.0196, 0.6826], ["Ti", 0.7561, 0.1278, 0.7276], ["B", 0.0966, 0.2706, 0.6124], ["B", 0.4302, 0.7675, 0.6049], ["B", 0.9719, 0.504, 0.5693], ["O", 0.8544, 0.9327, 0.8084], ["O", 0.8845, 0.6361, 0.7251], ["N", 0.6978, 0.1253, 0.7745], ["O", 0.2499, 0.3423, 0.5138], ["B", 0.7187, 0.8472, 0.7114], ["O", 0.803, 0.8231, 0.7379], ["O", 0.0271, 0.551, 0.792], ["B", 0.559, 0.6231, 0.9458], ["B", 0.2225, 0.6156, 0.8692], ["O", 0.431, 0.2222, 0.743], ["B", 0.1369, 0.0767, 0.471], ["O", 0.0439, 0.9134, 0.7141], ["O", 0.4435, 0.8658, 0.6881], ["O", 0.1411, 0.2285, 0.8926], ["O", 0.7216, 0.0223, 0.5028], ["O", 0.0587, 0.1512, 0.6936], ["O", 0.4174, 0.9547, 0.8697], ["Ti", 0.191, 0.4501, 0.8014], ["Ti", 0.8461, 0.2381, 0.625], ["O", 0.1312, 0.6926, 0.8701], ["Ti", 0.8312, 0.3018, 0.5345], ["O", 0.3265, 0.8262, 0.9064], ["Ti", 0.1939, 0.2125, 0.6861], ["Ti", 0.9893, 0.7358, 0.4847], ["Ti", 0.3914, 0.4431, 0.932], ["O", 0.6874, 0.9593, 0.7098], ["Ti", 0.5021, 0.8268, 0.8967], ["B", 0.2835, 0.8999, 0.5804], ["O", 0.3748, 0.5042, 0.6077], ["B", 0.4062, 0.5676, 0.576], ["O", 0.0258, 0.3476, 0.9495], ["O", 0.0746, 0.6638, 0.4458], ["O", 0.1756, 0.7397, 0.7926], ["O", 0.3038, 0.8836, 0.543], ["Ti", 0.4273, 0.0819, 0.8291], ["B", 0.1315, 0.065, 0.9381], ["B", 0.6707, 0.4136, 0.614], ["O", 0.065, 0.9845, 0.4743], ["O", 0.4937, 0.6033, 0.6803], ["O", 0.6265, 0.6399, 0.4464], ["O", 0.2945, 0.6091, 0.8999], ["O", 0.753, 0.2171, 0.4887], ["B", 0.2483, 0.4577, 0.719], ["O", 0.4683, 0.3397, 0.955], ["O", 0.5447, 0.5384, 0.9175], ["B", 0.6353, 0.0612, 0.7969], ["O", 0.2449, 0.4041, 0.9566], ["B", 0.7006, 0.4721, 0.5466], ["B", 0.2619, 0.0061, 0.6926], ["O", 0.7125, 0.5407, 0.8518], ["O", 0.7941, 0.4664, 0.7379], ["O", 0.8644, 0.8837, 0.6598]]}, "definitions": "The barrier for holes is the channel's valence edge less the insulator's, and that for electrons is the insulator's conduction edge less the channel's. By our own rule, the glass's valence edge passes over one filled level for every 20 anions, which in oxides usually puts it 0.2 to 0.7 eV under the highest, and with nitrogen can put it further. Its conduction edge passes over up to as many empty levels that are spread over fewer than ten atoms.", "run_times": ["r²SCAN and HSE06 on the channel's crystal in our DFT code (8 atoms): 28 s on 16 vCPUs (AMD EPYC).", "melt, quench and vibrations of the glass with PET-MAD, 6 runs (118 atoms): 1,337 to 2,561 s each on 4 vCPUs (AMD EPYC, Intel Xeon).", "r²SCAN relaxation of the glass in our DFT code, 6 runs (118 atoms): 423 to 1,026 s each on 16 vCPUs (AMD EPYC, Intel Xeon).", "levels of the glass in our DFT code, once with HSE06 and twice with dielectric-dependent PBE0, 6 runs (118 atoms): 294 to 524 s each on 16 vCPUs (AMD EPYC, Intel Xeon).", "melt and quench of the insulator on the channel with PET-MAD, 10 runs (270 atoms): 681 to 2,494 s each on 16 vCPUs (AMD EPYC, Intel Xeon).", "r²SCAN relaxation of the stack in our DFT code, 10 runs (270 atoms): 243 to 855 s each on 16 vCPUs (AMD EPYC, Intel Xeon)."]}